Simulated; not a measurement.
{"formula": "Ce4ThN5", "space_group": "I4/m", "property": "band gap", "method": {"name": "HSE06, without phonons or spin–orbit coupling", "program": "dft", "known_error": "In our tests HSE06 left no gap in two magnets that are measured to have one of about 1 eV or more."}, "notes": ["The calculation keeps the crystal's symmetry, so it could miss a gap that needs orbitals or charges to order, or atoms to pair.", "The remaining notes are on the crystal's structure and ground state.", "r²SCAN leaves the 4f electron of trivalent Ce at the Fermi level, which can make an insulator a metal. A partly filled 4f shell has several states in r²SCAN, and a calculation can end in one that is up to 0.1 eV per atom above the lowest.", "r²SCAN can give a metal moments that are too large, or that the real one lacks, and can choose the wrong order."], "caution": "Some of these results are doubtful; see the notes after them.", "structure": {"cell": {"a": 8.083, "c": 5.111}, "sites": [["Ce", "8h", 0.1984, 0.4008, 0], ["Th", "2a", 0, 0, 0], ["N", "2b", 0, 0, 0.5], ["N", "8h", 0.0987, 0.7033, 0]], "relaxed_in": "r²SCAN", "starting_structure": "a calculated one from the Alexandria database"}, "values": {"band_gap_eV": 0.0, "sizes_of_the_largest_moments_within_atomic_spheres_μB": {"Ce": 0.9}}, "ground_state": {"method": "r²SCAN", "program": "dft", "energy_above_hull_meV_per_atom": 0, "band_gap_eV": 0.0, "band_gap_with_spin_orbit_eV": 0.0, "magnetic_order": "ferromagnetic", "kind_of_order_is_decided_in_this_method": false}, "notes_on_the_results": {"notes": ["Neither spin has a gap at the Fermi level in HSE06.", "HSE06's run for the gap ends with other moments than the ground state's: the net moment per formula unit goes from 3.11 to 4.09 μB.", "The remaining notes are on the crystal's structure and ground state.", "The magnetic order is undecided, since the lowest states are too close to rank with confidence."]}, "run_times": {"this_property": ["HSE06 single point with band energies (10 atoms, 6×6×6 k-mesh, bands at 7 k-points, spin-polarised): 22 min on 16 vCPUs (Intel Xeon).", "HSE06 single point with band energies (10 atoms, 6×6×6 k-mesh, bands at 7 k-points, spin-polarised): 6.0 min on 32 vCPUs (Intel Xeon).", "PBEsol+U single point, 2 runs (10 atoms, 3×3×3 k-mesh, spin-polarised): 12 to 21 s each on 4 vCPUs (Intel Xeon).", "PBEsol+U search for the lowest filling of the orbitals (10 atoms, 3×3×3 k-mesh, spin-polarised, light settings): 35 s on 4 vCPUs (Intel Xeon).", "Together these used 9.2 vCPU-hours."]}}